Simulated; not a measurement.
{"formula": "CsSnI3", "space_group": "Pnma", "property": "an insulator's quasiparticle gap, as photoemission measures it", "method": {"name": "a repeat of G₀W₀, starting from the crystal as relaxed in r²SCAN+rVV10", "program": "VASP 6.6.1", "settings": {"start": "r²SCAN"}, "as_run": ["VASP couldn't repeat G₀W₀ from r²SCAN. Its runs for the basis gave no result. GW on this cell needed more memory than we give it."], "the_first_calculation_in_general": "One step of many-body perturbation theory corrects a starting functional's band edges for screened exchange and correlation. Excitons, phonons and spin–orbit coupling, which usually lower absorption edges, are left out. Started from r²SCAN it averaged 0.1 eV above 24 simple solids' measured gaps, and started from HSE06 0.3, scattering by 0.2. From r²SCAN, shallow filled d levels left gaps too narrow, by 1.4 eV in CuCl and 0.5 in ZnO, probably partly because our basis is incomplete. Our DFT code calculates the quasiparticle levels. Our own scripts extrapolate them in plane waves and k-points, interpolate the corrections onto the crystal's denser bands, and for heavy atoms may estimate spin–orbit coupling from its effect in r²SCAN.", "caveats": ["Two forms have this group. This is the black perovskite, and the yellow form is calculated apart."]}, "structure": {"cell": {"a": 8.816, "b": 12.326, "c": 8.381}, "sites": [["Cs", "4c", 0.07, 0.25, 0.526], ["Sn", "4a", 0, 0, 0], ["I", "4c", 0.0018, 0.25, 0.0623], ["I", "8d", 0.1992, 0.5311, 0.3055]], "relaxed_in": "r²SCAN+rVV10", "starting_structure": "a calculated one from the Materials Project"}, "values": {}, "notes_on_the_results": {"notes": ["VASP couldn't repeat G₀W₀ from r²SCAN. Its runs for the basis gave no result. GW on this cell needed more memory than we give it.", "On its main run's k-points VASP gives 1.19 eV and our DFT code 1.17. VASP's figure is set aside, since the two codes' PAW files differ in so small a basis."]}, "run_times": {"this_calculation": ["VASP, G₀W₀@r²SCAN quasiparticle energies with their ground state, 2 runs (20 atoms, 1 k-point): 38 min (2,460 bands, 105 eV screening cutoff) and 62 min (2,280 bands, 100 eV screening cutoff) on 60 vCPUs.", "VASP, G₀W₀@r²SCAN quasiparticle energies with their ground state, out of memory (20 atoms, 1 k-point, 165 eV screening cutoff): 46 s on 60 vCPUs (AMD EPYC).", "Together these used 100 vCPU-hours."]}}